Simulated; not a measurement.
{"formula": "ZrSe2", "space_group": "R-3m", "property": "Seebeck coefficient against doping and temperature", "of": {"carriers": "electrons"}, "method": {"name": "Boltzmann equation at a constant relaxation time, on HSE06's bands with spin–orbit coupling, as our own script fitted them to its levels and r²SCAN's", "program": "The DFT code and BoltzTraP2 26.3.1", "known_error": "In our tests on 16 doped crystals with gaps under 1 eV in r²SCAN, it missed 66 measured coefficients by 20 μV/K in the median, and nine in ten by under 70."}, "notes": ["BoltzTraP2 interpolated the bands from 309 k-points that symmetry leaves distinct, and misses further points near the edges by about 1 meV.", "Each mass is that of one parabolic band with as many electrons and the same conductivity or Seebeck coefficient. Those are of the electrons alone, and count the undoped crystal's own among them.", "The values without an axis are for grains of all orientations side by side.", "While one sign of carrier conducts, the coefficient depends on how the relaxation time changes with energy, and not on its length. The second set of values has scattering in proportion to the density of states, which in doped crystals missed measurements by more, nearly always falling short, and sometimes had the wrong sign.", "The highest power factor is sought among the dopings of 10¹⁷ to 10²¹ per cm³ that give the coefficient the carriers' own sign, and leave the Fermi level within 0.5 eV of the gap.", "Doping only moves the Fermi level in the static crystal's bands, which is crude at 10²¹ per cm³. Phonon drag and polarons are left out, and whether the crystal can be so doped or so heated isn't calculated."], "caution": "Some of these results are doubtful; see the notes after them.", "values": {"net_doping_per_cm3": [1e+18, 1e+19, 1e+20, 1e+21], "seebeck_coefficient_microvolt_per_K": {"300 K": [-522, -326, -146, -41], "600 K": [-609, -418, -227, -81], "900 K": [-234, -455, -281, -117]}, "seebeck_coefficient_with_scattering_by_density_of_states_microvolt_per_K": {"300 K": [-468, -273, -104, -17], "600 K": [-541, -362, -175, -39], "900 K": [17, -372, -221, -63]}, "seebeck_coefficient_by_axis_microvolt_per_K": {"a": {"300 K": [-522, -326, -147, -43], "600 K": [-610, -420, -229, -85], "900 K": [-231, -458, -284, -122]}, "c": {"300 K": [-519, -322, -143, -34], "600 K": [-604, -410, -219, -65], "900 K": [-253, -442, -264, -91]}}, "conductivity_over_relaxation_time_1e18_per_ohm_m_s": {"300 K": [0.067, 0.67, 6.5, 55], "600 K": [0.063, 0.63, 6.2, 53], "900 K": [0.16, 0.61, 5.8, 51]}, "conductivity_over_relaxation_time_by_axis_1e18_per_ohm_m_s": {"a": {"300 K": [0.082, 0.81, 7.9, 69], "600 K": [0.078, 0.77, 7.6, 67], "900 K": [0.2, 0.75, 7.2, 65]}, "c": {"300 K": [0.038, 0.38, 3.7, 27], "600 K": [0.035, 0.34, 3.3, 26], "900 K": [0.079, 0.31, 3.0, 23]}}, "undoped_seebeck_coefficient_microvolt_per_K": {"600 K": -14, "900 K": -44}, "undoped_seebeck_coefficient_with_scattering_by_density_of_states_microvolt_per_K": {"600 K": 337, "900 K": 173}, "undoped_seebeck_coefficient_by_axis_microvolt_per_K": {"a": {"600 K": 17, "900 K": -40}, "c": {"600 K": -202, "900 K": -65}}, "undoped_conductivity_over_relaxation_time_1e18_per_ohm_m_s": {"600 K": 0.0078, "900 K": 0.15}, "undoped_conductivity_over_relaxation_time_by_axis_1e18_per_ohm_m_s": {"a": {"600 K": 0.01, "900 K": 0.19}, "c": {"600 K": 0.0033, "900 K": 0.071}}, "undoped_carriers_of_each_sign_per_cm3": {"600 K": 6e+16, "900 K": 1.3e+18}, "fermi_level_above_the_conduction_band_bottom_eV": {"300 K": [-0.09, -0.03, 0.05, 0.26], "600 K": [-0.24, -0.12, 0.01, 0.24], "900 K": [-0.36, -0.23, -0.04, 0.22]}, "conductivity_mass_in_electron_masses": {"300 K": [0.42, 0.42, 0.43, 0.51], "600 K": [0.45, 0.45, 0.46, 0.53], "900 K": [0.48, 0.48, 0.49, 0.55]}, "seebeck_mass_in_electron_masses": {"300 K": [1.2, 1.2, 1.3, 1.4], "600 K": [1.3, 1.3, 1.3, 1.4], "900 K": [1.3, 1.3, 1.4, 1.5]}, "highest_power_factor_over_relaxation_time_1e10_W_per_m_K2_s": {"300 K": 14, "600 K": 39, "900 K": 71}, "doping_at_that_power_factor_per_cm3": {"300 K": 1e+20, "600 K": 4e+20, "900 K": 8e+20}, "seebeck_coefficient_at_that_power_factor_microvolt_per_K": {"300 K": -131, "600 K": -132, "900 K": -130}, "gap_of_these_bands_eV": 0.71}, "structure": {"cell": {"a": 3.792, "c": 19.047}, "sites": [["Zr", "3a", 0, 0, 0], ["Se", "6c", 0, 0, 0.2511]], "relaxed_in": "r²SCAN+rVV10", "starting_structure": "a calculated one from the Alexandria database"}, "ground_state": {"method": "r²SCAN+rVV10", "program": "dft", "energy_above_hull_meV_per_atom": 10, "magnetic_order": "none"}, "notes_on_the_results": {"notes": ["The bands are r²SCAN's, corrected by a fit to HSE06's own levels at 64 k-points. Near the edges the fit misses a point that is left out of it by about 2 meV, on average.", "The bands have a gap of 0.71 eV, against a gap of 0.42 eV in r²SCAN with spin–orbit coupling.", "Within 0.3 eV of their bottom, the conduction bands have minima at the zone-boundary point k = (0, 0.5, 1) (3 valleys). Here k is in the reciprocal axes of the conventional cell. Valleys with a barrier of under 15 meV between them count as one.", "The undoped crystal's own electrons and holes change the coefficient by 10 μV/K or more up to 10¹⁹ per cm³ at 900 K, and the second set's often at heavier doping and lower temperature too. Those values hang on the gap, and on giving electrons and holes the same relaxation time.", "The undoped values hang on the gap, and the coefficient above all on the assumption that electrons and holes have the same relaxation time. At 600 and 900 K the two sets disagree even in its sign, so the bands alone don't settle it. At 600 K they hold only for a perfect crystal, since a real one's defects can outnumber so few carriers. At 300 K the gap is too wide for the sums to give them.", "The remaining notes are on the crystal's structure and ground state.", "The crystal lies 10 meV per atom above another structure of this formula, one from the Materials Project in space group P-3m1.", "At its size, the gap in r²SCAN+rVV10 is typically 20 to 40% too narrow, by our tests, and can be under half the real one."]}, "run_times": {"this_property": ["r²SCAN single point, 2 runs (3 atoms): 5 s (108 k-points) and 6 s (500 k-points) on 4 vCPUs (AMD EPYC).", "r²SCAN single point with band energies, 2 runs (3 atoms, 256 k-points): 4 s (bands at 8 k-points) and 7 s (bands at 154 k-points) on 4 vCPUs (AMD EPYC).", "r²SCAN+SOC single point with band energies, 3 runs (3 atoms, 256 k-points): from 8 s (bands at 4 k-points) to 12 s (bands at 58 k-points) on 4 vCPUs, summing to 29 s.", "r²SCAN+SOC single point with band energies, 2 runs (3 atoms, 256 k-points): 9 s (bands at 147 k-points) and 10 s (bands at 151 k-points) on 16 vCPUs (AMD EPYC).", "Gaussian-process model of a hybrid's correction to the bands, 3 runs: 1 s each on 4 vCPUs (AMD EPYC), summing to 3 s.", "HSE06+SOC single point with band energies, 2 runs (3 atoms, 108 k-points, light settings): 39 s (bands at 28 k-points) and 42 s (bands at 20 k-points) on 16 vCPUs (AMD EPYC).", "BoltzTraP2, band interpolation and Boltzmann transport (3 atoms, 5 bands, 309 irreducible k-points): 6 s on 4 vCPUs (AMD EPYC).", "BoltzTraP2, band interpolation and search for valleys (3 atoms, 5 bands, 309 irreducible k-points): 4 s on 4 vCPUs (AMD EPYC).", "Together these used 31 vCPU-minutes."]}}